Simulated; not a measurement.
{"formula": "CaEuI4", "space_group": "P2/m", "property": "relaxed structure and formation energy", "method": {"name": "r²SCAN+rVV10", "program": "our DFT code", "known_error": "On layered crystals in our tests, it missed measured formation enthalpies by 0.08 eV per atom and volumes by 1.9% on average. Its competing phases and elements may have used any of our builds. Put on one zero, their energies agreed within 0.13 meV per atom in nine of ten, but about one magnetic run in fifty ended in another state."}, "notes": ["A learned potential took the relaxation's first steps, and DFT finished it. No distortion of lower symmetry was looked for, except any that an order of spins or orbitals brings, so the crystal may be unstable against one.", "The values with spin–orbit coupling rest on a further run, with no atom moved and the spins started along c. All the others leave it out. In our tests on six compounds, our DFT code and VASP differed by 0.01 eV per atom on average in the coupling's effect on the formation energy.", "The hull is built from a list of measured and predicted phases of these elements, in the same method. Most of those were relaxed by a learned potential and then loosely by DFT, which in a few left the potential's cell as it was.", "A label such as I1 counts that element's sites, in the structure's order.", "r²SCAN can make the volume of a compound of divalent Eu 5% too small.", "With spin–orbit coupling a gap in r²SCAN+rVV10 is usually too narrow, so it needn't be nearer the real one than the gap without.", "r²SCAN+rVV10 can choose the wrong magnetic order, or give one to a crystal that really has none."], "caution": "Some of these results are doubtful; see the notes after them.", "structure": {"cell": {"a": 7.918, "b": 4.557, "c": 7.48, "beta": 110.5}, "sites": [["Ca", "1a", 0, 0, 0], ["Eu", "1e", 0.5, 0.5, 0], ["I", "2m", 0.2385, 0, 0.7426], ["I", "2n", 0.2421, 0.5, 0.2535]], "relaxed_in": "r²SCAN+rVV10", "before_relaxation": {"source": "a calculated one from the Alexandria database", "space_group": "P2/m", "cell": {"a": 8.05, "b": 4.634, "c": 8.172, "beta": 109.26}, "sites": [["Ca", "1a", 0, 0, 0], ["Eu", "1e", 0.5, 0.5, 0], ["I", "2m", 0.2455, 0, 0.7668], ["I", "2n", 0.2348, 0.5, 0.2289]]}}, "values": {"formation_energy_eV_per_atom": -1.843, "energy_above_hull_meV_per_atom": 10, "cohesive_energy_eV_per_atom": 3.58, "band_gap_eV": 1.03, "gap_is_direct": true, "least_direct_gap_eV": 1.03, "density_g_per_cm3": 4.6, "volume_Å3_per_atom": 42.14, "magnetic_order": "ferromagnetic", "kind_of_order_is_decided_in_this_method": false, "net_moment_μB_per_formula_unit": 7.0, "formation_energy_with_spin_orbit_eV_per_atom": -1.822, "band_gap_with_spin_orbit_eV": 0.75, "dimensions_of_bonding": 2, "is_polar": false, "nearest_neighbours_Å": {"Ca–I": 3.13, "Eu–I": 3.22}, "neighbours": {"Ca": "6 I (2 at 3.13 and 4 at 3.15 Å) [CaI₆ octahedron]", "Eu": "6 I (4 at 3.22 and 2 at 3.24 Å) [EuI₆ octahedron, angles 87 to 93°]", "I1": "1 Ca at 3.13 Å and 2 Eu at 3.22 Å", "I2": "2 Ca at 3.15 Å and 1 Eu at 3.24 Å"}, "lowest_mixture_of_other_formulas": [{"formula": "CaI2", "space_group": "P-3m1", "share_of_atoms": 0.5, "formation_energy_eV_per_atom": -1.849, "structure_is_from": "the Materials Project"}, {"formula": "EuI2", "space_group": "Pnma", "share_of_atoms": 0.5, "formation_energy_eV_per_atom": -1.856, "structure_is_from": "the Materials Project"}], "energy_above_that_mixture_meV_per_atom": 10}, "notes_on_the_results": {"notes": ["Through its 6 I, Ca shares edges with 2 Ca and 4 Eu. Through its 6 I, Eu shares edges with 4 Ca and 2 Eu.", "The strongest bonds, judged by their lengths, form layers, and the shortest contact between those is I–I at 4.22 Å.", "The formation energy is relative to fcc Ca, distorted bcc Eu (antiferromagnetic in r²SCAN+rVV10) and solid I₂.", "Another structure of this formula, one built by analogy with a form of SrCaI₄, in space group P2/m too, lies 1 meV per atom below the crystal, which counts as a tie, and has nearly the same volume.", "The magnetic order is undecided, since the lowest states are too close to rank with confidence.", "The gap depends on the order: in r²SCAN+rVV10 and on the same k-points, another state, with opposed spins and no net moment, has a gap that is 0.10 eV wider.", "The band gap is direct, at Γ. Both edges of the gap belong to the majority spin. The valence bands are as high at the zone-boundary point k = (0, 0, 0.5), to within 0.01 eV. r²SCAN puts europium's filled 4f states too high, so the real gap may be much wider than r²SCAN's. Here k is in the reciprocal axes of the conventional cell."]}, "run_times": {"relaxation_and_ground_state": ["The learned potential PET-OMat, first guess at the structure, which DFT may not use (6 atoms): 13 s on 4 vCPUs (Intel Xeon).", "Our DFT code, r²SCAN+rVV10 single point, 17 runs (spin-polarised): from 12 s (6 atoms, 36 k-points, light settings) to 22 s (12 atoms, 18 k-points, light settings) on 4 vCPUs (Intel Xeon), summing to 5.0 min.", "Our DFT code, r²SCAN+rVV10 single point, 4 runs (spin-polarised, light settings): from 10 s (12 atoms, 40 k-points) to 12 s (24 atoms, 8 k-points) on 16 vCPUs (AMD EPYC), summing to 43 s.", "Our DFT code, r²SCAN+rVV10 relaxation, 6 runs (spin-polarised): from 7 s (6 atoms, 36 k-points, 2 steps) to 43 s (24 atoms, 40 k-points, 2 steps) on 16 vCPUs, summing to 1.9 min.", "Our DFT code, r²SCAN+rVV10 single point with band energies, 2 runs (6 atoms, 160 k-points, spin-polarised): 13 s (bands at 34 k-points) and 20 s (bands at 94 k-points) on 16 vCPUs (AMD EPYC).", "Our DFT code, r²SCAN+rVV10 single point with band energies (6 atoms, 32 k-points, bands at 14 k-points, spin-polarised): 22 s on 4 vCPUs (Intel Xeon).", "Our DFT code, r²SCAN+rVV10+SOC single point with band energies, 2 runs (6 atoms, 32 k-points): 11 s (with a search for the band edges over many further k-points) and 16 s (bands at 14 k-points) on 16 vCPUs (AMD EPYC).", "Together these used 79 vCPU-minutes."]}}